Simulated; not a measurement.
{"formula": "Mg30AlTiO32", "space_group": "P4/mmm", "property": "refractive index and optical absorption", "method": {"name": "r²SCAN+U by independent particles, moved to HSE06's gap, without excitons, local fields, phonons or spin–orbit coupling", "program": "dft", "known_error": "We have no test on magnets, and in our tests on 54 other crystals with direct gaps over 1.2 eV, it missed the refractive index measured below the gap by 3% on average."}, "notes": ["In a magnet one shift for all transitions is crude, and those within an ion's own shell, which colour many such crystals, are missing.", "HSE06 can hold up moments and open a false gap in a compound that is really a metal, as many with one d electron or a mixed valence are.", "The onsets share the error of HSE06's gap. In our tests on seven magnetic oxides of Ti or V, HSE06's gap was 0.9 to 2.2 eV wider than the measured one.", "The remaining notes are on the crystal's structure and ground state.", "In our tests on oxides, the gap in r²SCAN with a U missed measured ones by 0.5 eV on average, and was about as often too wide as too narrow.", "r²SCAN+U can choose the wrong magnetic order, or give one to a crystal that really has none."], "caution": "Some of these results are doubtful; see the notes after them.", "structure": {"cell": {"a": 8.427, "c": 8.408}, "sites": [["Mg", "1a", 0, 0, 0], ["Mg", "1b", 0, 0, 0.5], ["Mg", "2e", 0, 0.5, 0.5], ["Mg", "2f", 0, 0.5, 0], ["Mg", "4j", 0.2498, 0.2498, 0], ["Mg", "4k", 0.2507, 0.2507, 0.5], ["Mg", "8s", 0.25, 0, 0.251], ["Mg", "8t", 0.25, 0.5, 0.2527], ["Al", "1c", 0.5, 0.5, 0], ["Ti", "1d", 0.5, 0.5, 0.5], ["O", "2g", 0, 0, 0.2481], ["O", "2h", 0.5, 0.5, 0.2223], ["O", "4i", 0, 0.5, 0.2447], ["O", "4l", 0.2516, 0, 0], ["O", "4m", 0.248, 0, 0.5], ["O", "4n", 0.2622, 0.5, 0], ["O", "4o", 0.2348, 0.5, 0.5], ["O", "8r", 0.2503, 0.2503, 0.2491]], "relaxed_in": "r²SCAN+U (U = 1.4 eV on Ti)", "starting_structure": "a calculated one from the Materials Project"}, "values": {"refractive_index_at_long_wavelengths": 1.74, "electronic_permittivity": 3.04, "refractive_index_at_589_nm": 1.77, "refractive_index_at_589_nm_by_polarisation": {"across c": 1.77, "along c": 1.76}, "birefringence_at_long_wavelengths": 0.003, "birefringence_at_589_nm": 0.004, "abbe_number": null, "onset_of_direct_absorption_at_1_per_μm_eV": 3.76, "onset_above_band_gap_eV": 3.18, "onset_of_direct_absorption_at_10_per_μm_eV": 6.34, "direct_absorption_at_589_nm_per_μm": 0.023, "efficiency_of_an_ideal_solar_cell_0.5_μm_thick_by_direct_absorption_percent": 0.3}, "ground_state": {"method": "r²SCAN+U", "program": "dft", "energy_above_hull_meV_per_atom": 47, "magnetic_order": "ferromagnetic", "kind_of_order_is_decided_in_this_method": false}, "notes_on_the_results": {"notes": ["Every transition is moved up by 0.30 eV, which makes the least direct gap 0.61 eV, as in HSE06. The band gap in HSE06 is 0.58 eV, and without phonons nothing is absorbed between the two. The calculated cell is nearly 32 copies of a smaller one, whose bands it folds together, so the least direct gap here may be an indirect gap of that smaller cell.", "The transition across r²SCAN+U's least direct gap, at Γ in this cell's folded zone, is forbidden or nearly so: its Kane energy 2|p|²/m is under 0.01 eV. No transition at that point up to 3.0 eV higher has a mean Kane energy of 1 eV.", "Direct absorption that is under 1 per μm, but can still matter in a thick piece, begins at the least direct gap of 0.61 eV.", "Some polarisation reaches 1 per μm at 3.74 eV, and at 3.86 eV all of them do, a spread of 0.12 eV. By axis, it is first reached at 3.74 eV across c and 3.86 eV along c.", "Up to 8 eV, the mean ε₂, smoothed by 0.1 eV, has a peak of 0.28 at 4.2 eV.", "Light of 589 nm lies above the direct gap, so the index there is the real part of a complex one, which we haven't tested and which can change fast with the wavelength. The mean index rises by 0.0178 from 656 to 486 nm, for an Abbe number of 43.2, which doesn't count, since the crystal absorbs at or near those wavelengths.", "Sunlight (AM1.5G) offers 63.4 mA/cm² above the band gap of 0.58 eV, of which a film 500 nm thick on a mirror, with no reflection at its front, absorbs 1.4. With only the radiative loss of a perfect absorber with that gap, a film's efficiency would be 0.3%.", "Where absorption is strong near so narrow a direct gap, a small error in that gap changes the index greatly, even at long wavelengths. So the index, the permittivity and any birefringence may be far off.", "The remaining notes are on the crystal's structure and ground state.", "The lowest calculated mixture of competing phases rests on the fitted energy of Ti, with which that metal's compounds are usually off by 0.1 eV for each of its atoms, and seldom by over 0.3. Alloys and other metal-rich compounds of Ti are left out in r²SCAN+U, and one of them might lower the mixture.", "The magnetic order is undecided, since the lowest states are too close to rank with confidence. The spins lie 8.4 Å or more apart and hardly couple, so they would be paramagnetic at all but the lowest temperatures.", "The gap depends on the order: in r²SCAN+U and on the same k-points, another state, with opposed spins and no net moment, has a gap that is 0.06 eV wider."]}, "run_times": {"this_property": ["HSE06 single point with band energies, 2 runs (64 atoms, 8 k-points, spin-polarised): 66 s (bands at 2 k-points) and 85 s (bands at 3 k-points) on 32 vCPUs (Intel Xeon).", "PBEsol+U single point (64 atoms, 4 k-points, spin-polarised): 27 s on 4 vCPUs (Intel Xeon).", "HSE06 single point (64 atoms, 8 k-points, spin-polarised): 30 s on 16 vCPUs (AMD EPYC).", "r²SCAN+U single point with independent-particle optics (64 atoms, 108 k-points, 409 bands, k·p interpolation between the k-points, spin-polarised): 3.5 min on 16 vCPUs (Intel Xeon).", "r²SCAN+U single point with independent-particle optics (64 atoms, 108 k-points, 1 k-point for the optics, 75 empty bands, spin-polarised): 2.3 min on 16 vCPUs (Intel Xeon).", "Together these used 3.0 vCPU-hours."]}}